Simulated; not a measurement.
{"formula": "CrGeOS", "space_group": "P1", "property": "electric field gradients and quadrupole couplings", "method": {"name": "r²SCAN", "program": "dft", "known_error": "In our tests on 74 crystals, none a known magnet or with a U, 83 quadrupole couplings lay typically 10% from the measured ones, but small ones can be far off, and in four salts with nearly degenerate d orbitals Fe's Mössbauer splittings were mostly 1.6 to 3 times too large."}, "notes": ["The gradients are for atoms at rest. Vzz is the tensor's principal value of largest size. A coupling is the size of eQVzz/h, for the isotope's tabulated quadrupole moment Q (Stone, IAEA, INDC(NDS)-0833, 2021).", "The gradients are those of the magnetic state, whose order, uneven filling of the orbitals or slight distortion can give a site a gradient or an asymmetry that the structure's symmetry forbids. Where it makes a site's atoms differ, the largest is given. An NQR line leaves out the hyperfine field of that order, which would split it.", "The remaining notes are on the crystal's structure and ground state.", "r²SCAN can choose the wrong magnetic order, or give one to a crystal that really has none."], "caution": "Some of these results are doubtful; see the notes after them.", "structure": {"cell": {"a": 3.201, "b": 4.836, "c": 5.116, "alpha": 108.4, "beta": 90.17, "gamma": 109.07}, "sites": [["Cr", "1a", 0, 0, 0], ["Ge", "1a", 0.8328, 0.6645, 0.373], ["O", "1a", 0.6264, 0.2548, 0.1699], ["S", "1a", 0.31, 0.6146, 0.7209]], "relaxed_in": "r²SCAN", "starting_structure": "a calculated one from the Alexandria database"}, "values": {"sites": {"Cr": {"Vzz_1e21_V_per_m2": -1.93, "asymmetry": 0.51, "isotope": "53Cr", "quadrupole_coupling_size_MHz": 7.01, "highest_NQR_line_MHz": 3.66}, "Ge": {"Vzz_1e21_V_per_m2": -16.2, "asymmetry": 0.58, "isotope": "73Ge", "quadrupole_coupling_size_MHz": 76.9, "highest_NQR_line_MHz": 12.5}, "O": {"Vzz_1e21_V_per_m2": -7.35, "asymmetry": 0.66, "Vzz_axis": "at 86° to its shortest bond (to Ge)", "isotope": "17O", "quadrupole_coupling_size_MHz": 4.55, "highest_NQR_line_MHz": 1.27}, "S": {"Vzz_1e21_V_per_m2": -6.13, "asymmetry": 0.85, "isotope": "33S", "quadrupole_coupling_size_MHz": 10.3, "highest_NQR_line_MHz": 5.73}}}, "ground_state": {"method": "r²SCAN", "program": "dft", "energy_above_hull_meV_per_atom": 375, "magnetic_order": "antiferromagnetic"}, "notes_on_the_results": {"notes": ["By Löwdin's projections, O's p orbital along the axis of Vzz holds 1.82 electrons, and the two across it 1.62 each on average. These counts move charge from anions to cations, so they compare only between sites with like neighbours, and to about 0.03 electron. In our tests an imbalance of under 0.2 electron followed the gradient poorly.", "Where the asymmetry is near 1, Vzz's sign and axis say little.", "The remaining notes are on the crystal's structure and ground state.", "The crystal's relaxation moved far from the starting structure.", "The crystal's structure is within 0.1 Å of space group Cm.", "The crystal's relaxation began in space group Cm with 4 atoms in the primitive cell, and didn't keep that symmetry.", "Without a U, the gap in r²SCAN of a compound with moments on an open d shell can be several times too narrow."]}, "run_times": {"this_property": ["r²SCAN single point with electric field gradients (8 atoms, 288 k-points, spin-polarised): 2.0 min on 4 vCPUs (Intel Xeon).", "r²SCAN single point (8 atoms, 288 k-points, spin-polarised): 2.4 min on 4 vCPUs (Intel Xeon).", "Together these used 18 vCPU-minutes."]}}